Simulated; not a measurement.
{"formula": "ScMgNi4", "space_group": "F-43m", "property": "orbital make-up of the electronic states", "method": {"name": "r²SCAN, with Löwdin's projections of the states", "program": "our DFT code", "known_error": "In our tests on 61 crystals, our DFT code and VASP agreed within 0.05 eV on a centre and 1 point on a share nine times in ten, but another choice of orbitals often changes a share by 10 to 60% of itself, and typically moves a centre by 0.1 eV, or by 0.3 for an early metal's d and 0.7 for a metal's p."}, "notes": ["Our DFT code projects the states on free atoms' orbitals, made orthogonal by Löwdin's method, and our own script averages over energy, so counts and shares are approximate.", "A shell's centre is the mean energy of the middle 80% of its filled states, over all its element's atoms, and its marks are the means around their 10% and 90% points. Its count includes its share of the bonds, so a formally empty shell has one too.", "Energies are from the Fermi level, and states are counted down to −12 eV, or −17 for Sc 3d. A shell may have gaps between its marks, so its centre is a mean and needn't be a level. Weight in a distant band can pull a mark far out, and the centre too.", "Densities of states are of both spins, and are converged to about 5%, except beside narrow peaks and in dips. Those at the Fermi level are averaged over about 0.1 eV, so beside a steep edge they take in its tail.", "The rest of the states lies in shells that aren't named, such as most elements' outer s, or in no orbital, as between the atoms. Most metals' empty p shells aren't projected on, so their neighbours' counts and shares take in part of that weight.", "The d shell of Sc is wide enough to take in part of the neighbours' states, so its weight in the filled states and at the Fermi level can be too high."], "structure": {"cell": {"a": 6.789}, "sites": [["Sc", "4a", 0, 0, 0], ["Mg", "4c", 0.25, 0.25, 0.25], ["Ni", "16e", 0.6243, 0.6243, 0.6243]], "relaxed_in": "r²SCAN", "starting_structure": "a calculated one from the Alexandria database"}, "values": {"filled_shells": {"Sc 3d": {"electrons_per_atom": 2.1, "centre_eV": -2.26, "lower_mark_eV": -4.4, "upper_mark_eV": -0.4}, "Ni 3d": {"electrons_per_atom": 8.9, "centre_eV": -1.94, "lower_mark_eV": -3.5, "upper_mark_eV": -0.6}}, "states_at_the_fermi_level_per_eV_per_atom": 0.65, "mean_states_per_eV_per_atom_in_ranges_from_the_fermi_level": {"−1.5 to 0 eV": 1.63, "−0.3 to 0 eV": 1.14, "0 to 0.3 eV": 0.52, "0 to 1.5 eV": 0.56}, "shares_at_the_fermi_level_percent": {"Ni 3d": 79, "Sc 3d": 7, "the rest": 14}, "states_at_the_fermi_level_per_eV_per_atom_of_its_element": {"Sc 3d": 0.26, "Ni 3d": 0.76}}, "ground_state": {"method": "r²SCAN", "program": "our DFT code", "energy_above_hull_meV_per_atom": 0, "magnetic_order": "none"}, "notes_on_the_results": {"notes": ["Within 1.5 eV of the Fermi level the density of states, per eV and atom and averaged over about 0.1 eV, is highest (3.21) at −1.00 eV. It stays above half of that from −1.23 to −0.63 eV. Within 1.5 eV of the Fermi level it is lowest (0.42) at +0.35 eV."]}, "run_times": {"this_property": ["Our DFT code, r²SCAN single point with density of states (6 atoms, 9×9×9 k-mesh, 17×17×17 k-mesh for the density of states): 32 s on 4 vCPUs (AMD EPYC)."]}}